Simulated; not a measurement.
{"step": "Mo(OH)F4* → MoOF4* + H*", "face": "Mo(110)", "about": "Part of a network of reactions for the thermal atomic layer deposition of Mo on itself. The slab was cut from the crystal at rev-vdW-DF2's lattice (a = 3.149 Å), and is 6.7 Å thick, with its lowest 50% of atoms held. In rev-vdW-DF2's tests of this slab with Cl, CO and an adatom, a finer k-mesh than the energies' moved an energy of adsorption by up to 0.03 eV (1.5%), a wider cell (where the site was the same) by 0.02 eV (0.8%), and more held layers by 0.02 eV (0.9%), where the percentages are of those energies' mean size. ", "method": "Plane-wave PAW DFT in our DFT code. rev-vdW-DF2 made the structures and vibrations, from starts that learned potentials proposed, and r²SCAN+rVV10, optB88-vdW and RPBE are single points on those structures. optB88-vdW is close kin to rev-vdW-DF2, so their agreement shows little, and RPBE has no dispersion, so it binds large fragments too weakly. A star marks what is adsorbed. Each fragment is alone in its cell on a clean face, where a film that grows is crowded and rough. Energies are electronic, with no zero-point energy unless they say so. The slab is Mo64, with its lowest 32 atoms held, in a cell of 1.12 nm² by 25 Å, with a dipole correction. Its k-mesh is 2×2 shifted for structures and 3×3 for energies, which are extrapolated from a Gaussian smearing of 0.2 eV. Each energy had a search for lower electronic states. rev-vdW-DF2's also tested for a magnet, and the other methods have spin only where it found one. Wavenumbers are with the slab held still, so by the reduced mass the stretch of a bond to one of its atoms is too low, by up to about half where that atom is much the lighter. Reactants and products are each at their lowest found, and apart, from runs that aren't among those timed here. For a metal complex that any cycle doses, a whole silane, H2, O2, O3 and N2O, that is only among the forms in which it lands from the gas. Atoms count as bonded within 1.22 times the sum of their covalent radii plus 0.1 Å, and hollows of different stacking aren't told apart.", "search": "The learned potential PET-MAD began 18 scans and 40 guesses with the bonds half made, and refined the lowest, which it also tried at 24 other places. Another learned potential climbed from 32 copies of the lowest tops. DFT tried 3 of the lowest paths, and a lower one may exist. Moves between sites and conformers are taken to be faster than the step. One calculator jumped between all these structures, which is the likely cause of any warning on its trajectory's energy.", "known_errors": ["Against 15 barriers of small molecules on Ru, Rh, Ir and NiAl, derived from measurements (three are those of functionals that match molecular beams, one of them RPBE), the mean absolute error was 0.41 eV (46% of the mean size) in rev-vdW-DF2, 0.50 (55%) in r²SCAN+rVV10, 0.35 (39%) in optB88-vdW and 0.16 (18%) in RPBE. On average rev-vdW-DF2 put the 7 from the gas 0.56 eV (77%) too low, the 5 splittings on the surface 0.29 eV (31%) too low and the 3 recombinations 0.28 eV (22%) too high. In rev-vdW-DF2, 29 differences between them of over 0.2 eV (0.87 on average) were 58% off, and 86% had the right sign. So rev-vdW-DF2 missed our pass mark (0.2 eV and 25%, with differences under 50% off and 85% right in sign). RPBE met it. Trends between faces are barely tested. No measured case had a halogen, a precursor or a large ligand, or was on Mo or a silicide.", "In all 26 whole reactions that were checked against tabulated enthalpies (of metal halides, carbonyls and RuO₄), all four methods put the way from the gaseous precursor to the film too far uphill, by a mean 1.6 to 1.9 eV a molecule (47% to 57% of the mean size). Their spread doesn't show this error, and how it's shared among the steps is unknown.", "A random 162 steps were searched again on PET-MAD alone, about three times as hard and from another seed. In rev-vdW-DF2 its top was over 0.1 eV lower (about 14% of a typical barrier) in 24, and that much higher in 11. Only 10 of the lower ones were converged saddles that lead to the products, and those were at most 0.5 eV lower.", "As a test of the program alone, VASP made r²SCAN+rVV10 single points on the same structures for 1099 steps of smaller fragments without spin. Its barriers differed from our DFT code's by a mean 0.004 eV (0.6% of their mean size), and by at most 0.03."], "outcome": "The top is a saddle that was converged on DFT's forces, with a negative curvature along its mode. DFT relaxations from its two sides gave the structures before and after it. Those could stop at 0.05 eV/Å, so either may be a shelf and no true minimum.", "top_above_the_reactants_eV": {"rev-vdW-DF2": 0.92, "r²SCAN+rVV10": 1.07, "optB88-vdW": 0.98, "RPBE": 0.78, "range": "0.29 eV, 31% of their mean size (0.15 eV without RPBE)"}, "reaction_energy_eV": {"rev-vdW-DF2": -0.71, "r²SCAN+rVV10": -0.75, "optB88-vdW": -0.7, "RPBE": -0.66, "range": "0.09 eV, 13% of their mean size (0.05 eV without RPBE)", "signs": "agree"}, "rates": {"about": "By transition-state theory, at kT/h over the highest in free energy of the top and the two sides, with no tunnelling, diffusion or count of equivalent paths. Where two fragments meet, a constant is per site, and is to be multiplied by both coverages. The adsorbate's atoms vibrate harmonically on a rigid slab, with imaginary modes and those under 50 cm⁻¹ raised to that, which understates the entropy of what is loosely bound.", "°C": [200, 300, 400], "forward": {"rev-vdW-DF2_zero_point_change_to_the_top_eV": -0.2, "rev-vdW-DF2_prefactor_over_the_top_at_300_°C_per_s": "3.2e+13", "log10_rate_constant_per_s": {"rev-vdW-DF2": [5.8, 7.2, 8.2], "r²SCAN+rVV10": [4.2, 5.9, 7.1], "optB88-vdW": [5.1, 6.7, 7.8], "RPBE": [7.2, 8.4, 9.2], "range": [3.0, 2.5, 2.1], "range_without_RPBE": [1.6, 1.3, 1.1]}}, "backward": {"rev-vdW-DF2_zero_point_change_to_the_top_eV": -0.07, "rev-vdW-DF2_prefactor_over_the_top_at_300_°C_per_s": "3.4e+13", "log10_rate_constant_per_s": {"rev-vdW-DF2": [-3.2, -0.2, 1.9], "r²SCAN+rVV10": [-5.1, -1.8, 0.5], "optB88-vdW": [-3.8, -0.7, 1.5], "RPBE": [-1.2, 1.5, 3.3], "range": [3.9, 3.3, 2.8], "range_without_RPBE": [1.9, 1.6, 1.4]}}}, "in_rev-vdW-DF2": {"apart": {"Mo(OH)F4*": "Mo to 4 Mo; F to 1 Mo (×3); O to 2 Mo", "MoOF4*": "Mo to 4 Mo; F to 1 Mo (×3); O to 3 Mo", "H*": "H to 3 Mo"}, "along_the_path": {"before": {"eV_against_the_top_on_the_structures_mesh": -0.77, "parting_O6–H7_Å": 0.98, "bonded": "Mo to 4 Mo; F to 1 Mo (×3); O to 1 Mo"}, "top": {"eV_against_the_top_on_the_structures_mesh": 0.0, "parting_O6–H7_Å": 1.26, "bonded": "Mo to 4 Mo; F to 1 Mo (×3); O to 1 Mo; H to 1 Mo"}, "after": {"eV_against_the_top_on_the_structures_mesh": -1.34, "parting_O6–H7_Å": 2.43, "bonded": "Mo to 4 Mo; F to 1 Mo (×3); O to 1 Mo; H to 3 Mo"}}, "at_the_top": {"bonds_to_the_slab_Å": {"Mo1–Mo(s)": [2.66, 2.68, 2.89, 3.05], "F2–Mo(s)": [2.14], "F4–Mo(s)": [2.08], "F5–Mo(s)": [2.16], "O6–Mo(s)": [2.12], "H7–Mo(s)": [1.99]}, "own_bonds_Å": {"Mo1–F2": 2.02, "Mo1–F3": 1.92, "Mo1–F4": 2.14, "Mo1–F5": 2.02, "Mo1–O6": 1.91, "O6–H7": 1.26}, "bader_charge_e": -1.58, "bader_charges_e": {"Mo1": 1.84, "F2": -0.66, "F3": -0.6, "F4": -0.69, "F5": -0.67, "O6": -0.95, "H7": 0.14}, "work_function_eV": {"clean": 4.84, "with_it": 5.85}, "d_band_centre_of_the_bonded_atoms_when_clean_eV": -0.21, "largest_move_of_a_slab_atom_Å": 0.16, "wavenumbers_cm-1": "1434i 74 85 105 111 139 150 175 187 205 280 302 324 375 422 459 488 594 609 621 1225", "structure_Å": "Mo1 0.00 0.00 2.12; F2 1.09 1.70 2.20; F3 -0.15 0.10 4.03; F4 -1.72 1.28 2.22; F5 -1.29 -1.55 2.16; O6 1.48 -1.20 2.20; H7 1.48 -2.33 1.65; Mo(s) -1.09 -1.23 0.03; Mo(s) -1.86 1.39 0.15; Mo(s) 1.71 -1.12 0.09; Mo(s) 0.88 1.50 0.08"}}, "run_times": ["a search for a fragment's poses with the learned potential PET-MAD (71 atoms): 882 s on 16 vCPUs (AMD EPYC).", "a search for a step's saddles with the learned potential PET-MAD (71 atoms): 1,324 s on 16 vCPUs (AMD EPYC).", "rev-vdW-DF2 search for a saddle and its ends in our DFT code, with the learned potential PET-MAD choosing the steps (71 atoms): 8,002 s on 16 vCPUs (AMD EPYC).", "rev-vdW-DF2 relaxation of a slab in our DFT code (64 atoms): 29 s on 16 vCPUs (AMD EPYC).", "rev-vdW-DF2 single point on a slab in our DFT code, with a search for lower electronic states, 3 runs (64 to 71 atoms): 20 to 389 s each on 16 vCPUs (AMD EPYC).", "r²SCAN+rVV10 single point on a slab in our DFT code, with a search for lower electronic states, 2 runs (64 to 71 atoms): 166 to 189 s each on 16 vCPUs (AMD EPYC).", "optB88-vdW single point on a slab in our DFT code, with a search for lower electronic states, 2 runs (64 to 71 atoms): 41 to 81 s each on 16 vCPUs (AMD EPYC).", "RPBE single point on a slab in our DFT code, with a search for lower electronic states, 2 runs (64 to 71 atoms): 45 to 49 s each on 16 vCPUs (AMD EPYC).", "searches for saddles and their ends with a learned potential, and not DFT (71 atoms): 20 s on one shared H100.", "rev-vdW-DF2 force constants of an adsorbate by finite differences in our DFT code, 2 runs (71 atoms): 474 to 620 s each on 16 vCPUs (AMD EPYC)."]}